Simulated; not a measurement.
{"formula": "Ag7Zr6F31", "space_group": "R-3", "property": "surface energy and band edges", "of": {"face": "(4 -1 -3 2)", "termination": "half a plane of F, with 4 F at 0.35 Å beneath it as cut"}, "method": {"name": "r²SCAN on a slab", "program": "dft"}, "notes": ["The cut leaves half of one plane on each side, and a face that ends in a whole plane can have very different values.", "The slab is bare and stoichiometric. A learned potential (PET-OMat) chose its cut and starting positions, from which r²SCAN relaxed it, with its middle held.", "The remaining notes are on the crystal's structure and ground state.", "r²SCAN puts Cu's and Ag's filled d levels too high, so such a compound's gap is typically 1 to 2 eV too narrow, and can close."], "caution": "Some of these results are doubtful; see the notes after them.", "structure": {"cell": {"a": 13.959, "c": 9.751}, "sites": [["Ag", "3a", 0, 0, 0], ["Ag", "18f", 0.0287, 0.4453, 0.6568], ["Zr", "18f", 0.0541, 0.8661, 0.3292], ["F", "3b", 0, 0, 0.5], ["F", "18f", 0.0229, 0.4475, 0.9261], ["F", "18f", 0.0363, 0.9108, 0.7174], ["F", "18f", 0.0413, 0.429, 0.4032], ["F", "18f", 0.048, 0.2104, 0.4976], ["F", "18f", 0.0547, 0.8752, 0.1175]], "relaxed_in": "r²SCAN", "starting_structure": "a measured one from the Crystallography Open Database", "slab": {"atoms": 264, "thickness_A": 16.6, "surface_cell": {"a": 8.69, "b": 22.89, "gamma": 86.5}}}, "values": {"surface_energy_J_per_m2": null, "ionisation_energy_eV": null, "electron_affinity_eV": null}, "ground_state": {"method": "r²SCAN", "program": "dft", "energy_above_hull_meV_per_atom": 0, "magnetic_order": "none"}, "notes_on_the_results": {"notes": ["More than 3.5 Å below the face, neighbouring atoms move 0.7 Å against each other as the slab relaxes, so it may no longer be a piece of this crystal. So its figures are unreliable, and none is given as a value.", "The cut breaks 16.1 Ag–F (2.44 to 2.63 Å) and 7.1 Zr–F (2.11 to 2.87 Å) bonds per nm², besides 4.0 F–F (2.63 to 2.67 Å) contacts, for the two new faces together."], "on_the_method": {"known_error": "None applies, since it gives no value."}}, "run_times": {"this_property": ["The learned potential PET-OMat, first guess at the structure, which DFT may not use (44 atoms): 9 s on 4 vCPUs (AMD EPYC).", "The learned potential PET-OMat, screening and relaxations of candidate slabs, 10 runs: from 7 s (at most 128 atoms) to 19 min (at most 200 atoms, 10 faces) on 16 vCPUs, summing to 46 min.", "r²SCAN single point, 17 runs: from 15 s (44 atoms, 32 k-points) to 11 min (132 atoms, 49 k-points, cell with vacuum) on 16 vCPUs, summing to 56 min.", "r²SCAN single point (44 atoms, 20 k-points): 36 s on 4 vCPUs (Intel Xeon).", "r²SCAN single point (132 atoms, 36 k-points, cell with vacuum): 6.2 min on 32 vCPUs (AMD EPYC).", "r²SCAN relaxation in a fixed cell, 3 runs (cell with vacuum): from 81 s (132 atoms, 4 k-points, 5 steps) to 4.7 min (264 atoms, 2 k-points, 13 steps) on 16 vCPUs (AMD EPYC), summing to 7.9 min.", "r²SCAN single point with band energies, 2 runs: 7 s (44 atoms, 3×3×3 k-mesh, bands at 1 k-point) and 6.6 min (264 atoms, 3 k-points, bands at 11 k-points, cell with vacuum) on 16 vCPUs (AMD EPYC).", "HSE06 single point with band energies (44 atoms, 3×3×3 k-mesh, bands at 1 k-point): 35 s on 32 vCPUs (Intel Xeon).", "Together these used 35 vCPU-hours.", "These runs were for 7 cuts of its faces together."]}}